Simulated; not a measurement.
{"formula": "PbSe2O5", "space_group": "P2_1/c", "property": "lattice thermal conductivity", "of": {"temperature_K": 600}, "method": {"name": "the phonons' Boltzmann equation with three-phonon, four-phonon and isotope scattering, and wave-like tunnelling between branches, on forces from r²SCAN", "program": "The DFT code, phono3py 4.13 and FourPhonon 1.3, with our own scripts for the force constants", "known_error": "In our tests near 300 K, some in PBEsol, crystals that were too anharmonic for this method or had imaginary modes came out at 0.3 to 4 times the measured value."}, "notes": ["An element's sites are numbered in the order in which the structure lists them.", "Wavevectors q are in the reciprocal axes of the conventional cell.", "The vibrations are calculated without spin–orbit coupling, which can shift them with such heavy atoms.", "The remaining notes are on the crystal's structure and ground state.", "The gap in r²SCAN is typically 20 to 30% too narrow, by our tests.", "With spin–orbit coupling a gap in r²SCAN is usually too narrow, so it needn't be nearer the real one than the gap without."], "caution": "Some of these results are doubtful; see the notes after them.", "values": {"conductivity_W_per_m_K": null}, "structure": {"cell": {"a": 4.594, "b": 9.542, "c": 12.576, "beta": 110.76}, "sites": [["Pb", "4e", 0.0373, 0.0422, 0.3467], ["Se", "4e", 0.3602, 0.6459, 0.5819], ["Se", "4e", 0.4048, 0.248, 0.6121], ["O", "4e", 0.2135, 0.7243, 0.8498], ["O", "4e", 0.2552, 0.0899, 0.556], ["O", "4e", 0.32, 0.16, 0.9751], ["O", "4e", 0.3846, 0.6928, 0.1359], ["O", "4e", 0.4549, 0.0448, 0.8071]], "relaxed_in": "r²SCAN", "starting_structure": "a measured one from the Crystallography Open Database"}, "ground_state": {"method": "r²SCAN", "program": "dft", "energy_above_hull_meV_per_atom": 0, "magnetic_order": "none"}, "notes_on_the_results": {"notes": ["The conductivity isn't settled, since at 600 K the calculated widths of its phonons are on average 15.0% of their frequencies, and we trust this perturbation theory only up to 8%. Without four-phonon scattering, whose calculated rates are unsure once they are so high, the mean width would be 8.8%. The fitted force constants give no imaginary phonon.", "The solution itself came to 0.60 W/(m K), as a mean over directions. That and the figures below may be far off, and count as no values. In our tests, crystals that were too anharmonic mostly came out at 0.4 to 0.9 times their measured conductivities, but CuI at 4 times. The force constants were fitted to the forces in 70 randomly displaced supercells, with Born charges found by perturbation theory with r²SCAN.", "By direction, the solution came to 0.56 W/(m K) along a, 0.67 along b and 0.58 along c, and its principal values are 0.53, 0.59 and 0.67. The lowest lies 23° from the normal to b and c.", "The heat capacity is 2.39 MJ/(m³ K). In displacements as large as classical thermal motion's, the cubic forces are 22% of the harmonic ones. The strongest bonds set that figure, which says little of a loosely held atom. Over all the modes, most of which carry little heat, the phonons' widths are on average 15.0% of their frequencies, and would be 8.8% without four-phonon scattering. Four-phonon collisions make 33% of the scattering of those that carry the heat.", "Half of the heat is carried by phonons below 27 cm⁻¹, and nine tenths below 488, in a spectrum that reaches 870 and whose widest gap runs from 582 to 713. Half is carried by free paths of over 4.2 nm, in modes that hold 0.54% of the heat capacity. Half is carried by phonons that are faster than 1.5 km/s, and half by those that live longer than 2.4 ps. These medians follow whichever modes still carry the heat, so more scattering can raise them.", "By frequency, in steps of 100 cm⁻¹ from zero, the shares of the heat are 80, 6, 1, 3, 2 and 6%, with 4% above 600. By branch, counted from the lowest at each wavevector, the first 6 carry 22, 23, 18, 4, 4 and 1%, and the other 90 together 28%.", "These are the 8 modes with the largest shares of the heat on this mesh of 165 wavevectors, each with its number of equivalent wavevectors, its frequency, speed and lifetime, and their joint share: branch 3 at q = (0, 1/5, 0), ×2, 23 cm⁻¹, 3.0 km/s, 6.2 ps, 4.7%; branch 2 at q = (1/11, 1/5, 0), ×4, 18 cm⁻¹, 1.7 km/s, 8.6 ps, 3.7%; branch 3 at q = (1/11, 0, 0), ×2, 18 cm⁻¹, 2.4 km/s, 6.0 ps, 2.8%; branch 2 at q = (0, 1/5, 0), ×2, 12 cm⁻¹, 1.6 km/s, 12 ps, 2.8%; branch 1 at q = (1/11, 0, 0), ×2, 10 cm⁻¹, 1.7 km/s, 11 ps, 2.7%; branch 1 at q = (1/11, 0, −1/3), ×2, 15 cm⁻¹, 1.7 km/s, 7.4 ps, 2.4%; branch 3 at q = (1/11, 1/5, 0), ×4, 27 cm⁻¹, 2.5 km/s, 2.5 ps, 2.3%; branch 2 at q = (1/11, 0, −1/3), ×2, 16 cm⁻¹, 1.6 km/s, 7.8 ps, 2.2%. The modes nearest Γ also stand for the longer waves that the mesh misses, so their shares, and those of the lowest frequencies, depend on the mesh. The four-phonon rates are sampled at random, so the lifetime and share of a mode that is scattered mostly that way can be far off.", "It would be 19% higher without four-phonon scattering, the same with one isotope of each element, and the same by relaxation times. Tunnelling between modes gives 69% of it, or 0.41 W/(m K), which is left out of the shares of the heat above. Our own correction for the longest sound waves, which phono3py's mesh samples poorly, gives 5% of the conductivity. In grains of 100 nm, whose walls scatter every phonon, it is 0.58 W/(m K), or 97% as much. That includes 0.41 W/(m K) of tunnelling, which was calculated again with the walls' scattering added to the modes' widths. Of the heat in those grains, tunnelling aside, half is carried below 27 cm⁻¹ and nine tenths below 498, and the lowest three branches carry 60%. With tunnelling, the conductivity within such a grain is 0.55 W/(m K) along a, 0.65 along b and 0.58 along c. Tunnelling isn't calculated again for the mean values without four-phonon scattering and with one isotope of each element, but is held at 0.41 W/(m K).", "By the fitted force constants, the lowest optical mode at Γ is 32 cm⁻¹, moving the atoms mostly along b, with 40% of its kinetic energy on Se (25% on Se2 and 15% on Se1), 38% on Pb and 22% on O; and the lowest mode of the waves that double the cell, at q = (0, 0, 1/2), is 17 cm⁻¹, with 48% of its kinetic energy on Pb, 34% on Se (17% on Se1 and 17% on Se2) and 18% on O. Under 40 cm⁻¹ the fit can be off by tens of cm⁻¹, and can hide a weak instability. A mode can be low because its atoms are heavy, so these shares needn't show which atom is held most loosely.", "At 600 K its phonons are strongly damped. Heat then also shifts their frequencies, which is left out, and can change the value by a third or more.", "A separate calculation of its harmonic spectrum, by frozen waves, found no imaginary mode at its own wavevectors.", "The remaining notes are on the crystal's structure and ground state.", "The ground state's band edges weren't searched for again with spin–orbit coupling, so its gap with that may be too wide."]}, "run_times": {"this_property": ["Drawing of randomly displaced supercells: 3 s on 4 vCPUs (AMD EPYC).", "r²SCAN single point, 74 runs: from 9 s (96 atoms, 2 k-points) to 69 s (96 atoms, 2×2×2 k-mesh) on 16 vCPUs, summing to 38 min.", "r²SCAN DFPT permittivity and Born charges with their ground state (32 atoms, 20 k-points, further k-points of its own for the field's response): 40 s on 16 vCPUs (Intel Xeon).", "phono3py and FourPhonon, phonon Boltzmann transport with three-phonon scattering and randomly sampled four-phonon processes, after a fit of force constants to given forces (32 atoms, 165 three-phonon q-points): 10 min on 16 vCPUs (AMD EPYC).", "Together these used 13 vCPU-hours."]}}